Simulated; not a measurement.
{"formula": "SrBi2Ta2O9", "space_group": "Cmc2_1", "property": "pair of antisites", "of": {"defect": "two of Bi, Sr and Ta on each other's sites", "charge": 0}, "method": {"name": "r²SCAN+rVV10 supercell, relaxed in a fixed cell", "program": "dft", "known_error": "It wasn't checked against measurement; in our tests larger cells changed it by up to 0.52 eV, and may change it by more where the two atoms aren't neighbours or leave their sites."}, "notes": ["Only the neutral defect was calculated, though in a crystal with a gap a charged one may cost less.", "The values leave out spin–orbit coupling.", "The remaining notes are on the crystal's structure and ground state.", "A crystal with this formula and space group has been made, but this one began from another, predicted structure, and needn't have the same arrangement of atoms.", "Without spin–orbit coupling, a wide gap in r²SCAN+rVV10 of an oxide of Bi is typically within about 10% of the measured edge of absorption.", "With spin–orbit coupling a gap in r²SCAN+rVV10 is usually too narrow, so it needn't be nearer the real one than the gap without."], "caution": "Some of these results are doubtful; see the notes after them.", "values": {"energy_to_exchange_two_nearby_atoms_eV": null}, "structure": {"cell": {"a": 30, "b": 5.529, "c": 5.512}, "sites": [["Sr", "4a", 0, 0.2452, 0], ["Bi", "8b", 0.1978, 0.2712, 0.564], ["Ta", "8b", 0.0691, 0.2536, 0.5001], ["O", "4a", 0, 0.2089, 0.5018], ["O", "8b", 0.0556, 0.5009, 0.7503], ["O", "8b", 0.0685, -0.0011, 0.2522], ["O", "8b", 0.131, 0.324, 0.5017], ["O", "8b", 0.2154, 0.39, 0.2151]], "relaxed_in": "r²SCAN+rVV10", "starting_structure": "a calculated one from the Materials Project"}, "ground_state": {"method": "r²SCAN+rVV10", "program": "dft", "energy_above_hull_meV_per_atom": 120, "magnetic_order": "none"}, "notes_on_the_results": {"notes": ["Another defect let the crystal relax to a form that is 8 meV per atom lower, so the crystal is unstable at 0 K, and these numbers are for the undistorted form.", "Its energy isn't settled. Of the 46 atoms over 5.0 Å away, it moves 15 by more than the 0.5 Å that is allowed. The largest such move is O's 1.07 Å, so the supercell may be too small for it, or the crystal unstable. In a supercell of 112 atoms that repeats every 11.1 Å, the calculation gave 0.65 eV for the exchange of Bi–Sr (6.52 Å). A lone swap's energy in this crystal may be very different, so nothing here counts as a value. A learned potential (PET-OMat) finds the crystal itself ready to distort, which may be its own error, so DFT started from the undistorted crystal. Other minima weren't looked for, and one may be lower.", "The remaining notes are on the crystal's structure and ground state.", "The crystal's relaxation moved far from the starting structure.", "The crystal lies 120 meV per atom above another structure of this formula, a measured one (COD 1525918) in space group Cmc2_1 too but with its atoms arranged differently."]}, "run_times": {"this_property": ["The learned potential PET-OMat, relaxations of a supercell with an antisite pair (112 atoms, 7 defect positions): 78 s on 16 vCPUs (AMD EPYC).", "r²SCAN+rVV10 relaxation in a fixed cell, 8 runs (112 atoms, 3 k-points): from 66 s (14 steps) to 5.8 min (29 steps) on 16 vCPUs, summing to 27 min.", "r²SCAN+rVV10 single point, 20 runs: from 32 s (112 atoms, 3 k-points, spin-polarised) to 3.3 min (112 atoms, 12 k-points) on 16 vCPUs, summing to 32 min.", "r²SCAN+rVV10 single point (28 atoms, 12 k-points): 16 s on 4 vCPUs (Intel Xeon).", "Together these used 16 vCPU-hours.", "Its runs, timed or not, include those on the perfect crystal."]}}